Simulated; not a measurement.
{"formula": "Ga2S3", "space_group": "P6_122", "property": "elastic stiffness", "method": {"name": "r²SCAN, from the stresses under strains of about 1% with the atoms relaxed, at 0 K", "program": "dft", "known_error": "In our tests of r²SCAN on semiconductors and insulators without moments, the bulk modulus was typically 6% from the measured one (167 crystals), and the shear modulus 4%, mostly too high (57)."}, "notes": ["The constants are the independent ones, in Voigt's notation, with x along a and y in the plane of a and b.", "The first three moduli are a polycrystal's, as Hill's means of Reuss's and Voigt's bounds, and they give the sound speeds and the Debye temperature. The hydrostatic bulk modulus is a single crystal's, in the limit of zero pressure. The minimum conductivity is Cahill's estimate of what vibrations alone would carry in the same solid fully disordered, at high temperature, and isn't the crystal's.", "An elastically stable crystal can still have unstable vibrations.", "The remaining notes are on the crystal's structure and ground state.", "The gap in r²SCAN is typically 20 to 30% too narrow, by our tests."], "caution": "The crystal's structure or ground state is in some doubt; see the notes after the results.", "structure": {"cell": {"a": 6.423, "c": 18.436}, "sites": [["Ga", "12c", 0.0068, 0.3142, 0.0269], ["S", "6a", 0.6528, 0, 0], ["S", "12c", 0.0338, 0.3473, 0.1546]], "relaxed_in": "r²SCAN", "starting_structure": "a guess, made by putting other elements into another crystal's structure, and relaxing or resizing it with learned potentials"}, "values": {"bulk_modulus_GPa": 39.4, "shear_modulus_GPa": 25.2, "young_modulus_GPa": 62.3, "poisson_ratio": 0.24, "elastically_stable": true, "elastic_constants_GPa": {"C11": 83.7, "C12": 28.7, "C13": 19.8, "C33": 58.5, "C44": 23.4}, "density_g_per_cm3": 3.56, "hydrostatic_bulk_modulus_GPa": 38.5, "bulk_modulus_bounds_GPa": [38.5, 40.3], "shear_modulus_bounds_GPa": [25.0, 25.4], "universal_anisotropy_index": 0.11, "bulk_over_shear_modulus": 1.56, "young_moduli_along_x_y_z_GPa": [70.7, 70.7, 51.5], "linear_compressibilities_along_x_y_z_per_TPa": [6.68, 6.68, 12.6], "longitudinal_sound_speed_km_per_s": 4.53, "transverse_sound_speed_km_per_s": 2.66, "mean_sound_speed_km_per_s": 2.95, "debye_temperature_K": 313, "minimum_lattice_thermal_conductivity_W_per_m_K": 0.7}, "measured": ["Measured on Ga2S3 (Cc): bulk modulus 49 GPa (powder, high-pressure X-ray diffraction data of Lai et al.).", "Measured on Ga2S3 (Cc): bulk modulus 47 GPa (powder, high-pressure X-ray diffraction).", "Measured on Ga2S3 (monoclinic, Cc): density 3.7 g/cm³ (298 K).", "Measured on Ga2S3 (β): density 3.63 g/cm³ (300 K)."], "ground_state": {"method": "r²SCAN", "program": "dft", "energy_above_hull_meV_per_atom": 29, "magnetic_order": "none"}, "notes_on_the_results": {"notes": ["The remaining notes are on the crystal's structure and ground state.", "The crystal's relaxation moved far from the starting structure.", "The crystal's relaxation began in space group P6_1 with 30 atoms in the primitive cell, and ended within 0.03 Å of the higher symmetry of space group P6_122.", "The crystal lies 29 meV per atom above another structure of this formula, a measured one (COD 8101056) in space group Cc."]}, "run_times": {"this_property": ["r²SCAN relaxation in a fixed cell for the elastic constants, 5 runs (30 atoms, 50 k-points): from 7 s (1 step) to 48 s (5 steps) on 16 vCPUs, summing to 2.5 min."]}}